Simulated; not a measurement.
{"formula": "Mg4P2O", "space_group": "I4/mmm", "property": "band gap under pressure", "method": {"name": "r²SCAN, from cells of slightly less and more volume with the shape and atoms relaxed, at 0 K", "program": "dft", "known_error": "In our tests of r²SCAN on nine mostly stiff crystals without moments, the gap's dE/d ln V was on average 1.0 eV from the measured one and its dE/dP 7 meV per GPa, though a soft crystal's error per GPa can be many times that."}, "notes": ["The remaining notes are on the crystal's structure and ground state.", "The gap in r²SCAN is typically 20 to 30% too narrow, by our tests."], "structure": {"cell": {"a": 4.018, "c": 13.427}, "sites": [["Mg", "4c", 0, 0.5, 0], ["Mg", "4e", 0, 0, 0.171], ["P", "4e", 0, 0, 0.3614], ["O", "2a", 0, 0, 0]], "relaxed_in": "r²SCAN", "starting_structure": "a guess, made by putting other elements into another crystal's structure, and relaxing or resizing it with learned potentials"}, "values": {"gap_slope_with_pressure_meV_per_GPa": 23.4, "gap_slope_with_log_volume_eV": -2.12, "least_direct_gap_slope_with_log_volume_eV": -2.78, "hydrostatic_bulk_modulus_GPa": 90.6}, "ground_state": {"method": "r²SCAN", "program": "dft", "energy_above_hull_meV_per_atom": 94, "band_gap_eV": 1.98, "magnetic_order": "none"}, "notes_on_the_results": {"notes": ["With 2% less and more volume (steps of 0.02 in ln V), and the shape and atoms relaxed, the pressure changes by +1.88 and −1.74 GPa, which is a bulk modulus of 90.6 GPa. Each 1% of volume changes a by 0.35% and c by 0.31%.", "The r²SCAN gap changes by +43 meV when squeezed and by −42 meV when stretched, so dE/d ln V is −2.12 eV and dE/dP is 23.4 meV per GPa.", "The least direct gap changes by +55 meV when squeezed and by −56 meV when stretched, so its dE/d ln V is −2.78 eV and its dE/dP is 30.6 meV per GPa."]}, "run_times": {"this_property": ["r²SCAN relaxation in a fixed cell, 5 runs (7 atoms, 400 k-points): from 12 s (1 step) to 20 s (4 steps) on 4 vCPUs (Intel Xeon), summing to 76 s.", "r²SCAN single point with band energies, 3 runs (7 atoms, 100 k-points, bands at 39 k-points): 8 to 9 s each on 4 vCPUs (Intel Xeon), summing to 25 s.", "Together these used 6.7 vCPU-minutes."]}}